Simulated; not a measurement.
{"formula": "PbCl2", "space_group": "Pnma", "property": "the gap in a hybrid whose share of exact exchange follows the crystal's screening", "method": {"name": "a dielectric-dependent hybrid, starting from the crystal as relaxed in r²SCAN+rVV10", "program": "dft", "run_in": "DD-r²SCANH with spin–orbit coupling", "in_general": "DD-r²SCANH is r²SCAN with a share 1/ε∞ of exact exchange at every range. Elements beyond Ni bring spin–orbit coupling, except beside some lanthanides. Zero-point motion, narrowing wide gaps by up to 1 eV, is omitted. Allowing for both, over 39 solids (Riemelmoser et al., 2026, Nat. Commun. 17, 8323) its mean error was 0.1 eV for gaps under 4.5 eV and 0.4 above. HSE06 rivals it only below 2 eV. The DFT code gives the permittivity and the levels, and our own scripts find the band edges among them.", "caveats": ["This hybrid has no fitted number, but its authors chose r²SCAN as its base by agreement with measured band gaps, and this crystal may have been among those compared."]}, "structure": {"cell": {"a": 7.565, "b": 4.52, "c": 9.05}, "sites": [["Pb", "4c", 0.2382, 0.25, 0.0966], ["Cl", "4c", 0.0208, 0.25, 0.8382], ["Cl", "4c", 0.1422, 0.25, 0.4247]], "relaxed_in": "r²SCAN+rVV10", "starting_structure": "a measured one from the Crystallography Open Database"}, "values": {"band_gap_by_DD-r²SCANH_in_eV": 4.86, "excess_of_the_least_direct_gap_over_the_band_gap_by_DD-r²SCANH_in_eV": 0.17, "electronic_permittivity_by_r²SCAN": 4.72}, "notes_on_the_results": {"notes": ["The DFT code calculated the crystal as relaxed in r²SCAN+rVV10, with no atom moved, in the dielectric-dependent hybrid DD-r²SCANH, which here is r²SCAN with 21.2% exact exchange at every range.", "That share is the inverse of the electronic permittivity, which by perturbation theory in r²SCAN is 4.72, the mean of the principal values 4.60, 4.70 and 4.85.", "Band gap in DD-r²SCANH, with spin–orbit coupling: 4.86 eV, indirect, from a point near k = (0, 0.47, 0) to Γ. The least direct gap is 5.04 eV, at Γ. Without the coupling the band gap is 5.58 eV. The change that the coupling makes was found on a coarser k-mesh. Here k is in the reciprocal axes of the conventional cell."]}, "run_times": {"this_calculation": ["r²SCAN DFPT permittivity and Born charges with their ground state (12 atoms, 45 k-points, 96-point k-mesh for the field's response in a reduced basis): 2.0 min on 16 vCPUs (Intel Xeon).", "r²SCAN-based global hybrid single point with band energies, 2 runs (12 atoms): 63 s (16 k-points, bands at 9 k-points) and 2.9 min (18 k-points, bands at 11 k-points) on 16 vCPUs (AMD EPYC).", "r²SCAN+SOC single point with band energies (12 atoms, 24 k-points, with a search for the band edges over many further k-points): 3.4 min on 16 vCPUs (AMD EPYC).", "r²SCAN-based global hybrid+SOC single point with band energies (12 atoms, 18 k-points, bands at 4 k-points): 3.7 min on 16 vCPUs (AMD EPYC).", "Together these used 3.5 vCPU-hours."]}}